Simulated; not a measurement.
{"formula": "Tl4Y3BiS8", "space_group": "R-3m", "property": "relaxed structure and formation energy", "method": {"name": "r²SCAN+rVV10", "program": "dft"}, "notes": ["A learned potential took the relaxation's first steps, and DFT finished it. No distortion of lower symmetry was looked for, except any that an order of spins or orbitals brings, so the crystal may be unstable against one.", "The values with spin–orbit coupling rest on a further run, with no atom moved. All the others leave it out. In our tests on four compounds of Pb, formation energies lay 0.12 eV per atom below measured enthalpies on average without the coupling, and 0.03 below with it.", "The hull is built from a list of measured and predicted phases of these elements, in the same method. Most of those were relaxed by a learned potential and then loosely by DFT, which in a few left the potential's cell as it was.", "In our tests the cohesive energies of 22 transition metals missed by 0.4 eV per atom on average, and a compound carries its elements' errors in proportion.", "Without spin–orbit coupling, which lowers free atoms of Tl, Pb, Bi and Po, the cohesive energy is too high.", "A label such as Tl1 counts that element's sites, in the structure's order.", "Our list of phases has no other structure of this formula, so none was compared.", "Without spin–orbit coupling, the gap in r²SCAN+rVV10 of a compound of Pb, Bi or Po can be far wider than the real one, as it is in PbTe and Bi₂Te₃.", "With spin–orbit coupling a gap in r²SCAN+rVV10 is usually too narrow, so it needn't be nearer the real one than the gap without."], "caution": "Some of these results are doubtful; see the notes after them.", "structure": {"cell": {"a": 8.046, "c": 22.292}, "sites": [["Tl", "3a", 0, 0, 0], ["Tl", "9e", 0.5, 0, 0], ["Y", "9d", 0.5, 0, 0.5], ["Bi", "3b", 0, 0, 0.5], ["S", "6c", 0, 0, 0.2332], ["S", "18h", 0.1632, 0.8368, 0.0989]], "relaxed_in": "r²SCAN+rVV10", "before_relaxation": {"source": "a calculated one from the Alexandria database", "space_group": "R-3m", "cell": {"a": 8.137, "c": 22.49}, "sites": [["Tl", "3a", 0, 0, 0], ["Tl", "9e", 0.5, 0, 0], ["Y", "9d", 0.5, 0, 0.5], ["Bi", "3b", 0, 0, 0.5], ["S", "6c", 0, 0, 0.2325], ["S", "18h", 0.163, 0.837, 0.0995]]}}, "values": {"formation_energy_eV_per_atom": -1.427, "energy_above_hull_meV_per_atom": 0, "cohesive_energy_eV_per_atom": 4.53, "band_gap_eV": 1.25, "density_g_per_cm3": 6.18, "volume_Å3_per_atom": 26.04, "magnetic_order": "none", "formation_energy_with_spin_orbit_eV_per_atom": -1.366, "band_gap_with_spin_orbit_eV": 0.57, "dimensions_of_bonding": 3, "is_polar": false, "nearest_neighbours_Å": {"Y–S": 2.75, "Bi–S": 2.81, "Tl–S": 3.17}, "neighbours": {"Tl1": "6 S at 3.17 Å [TlS₆ octahedron, angles 77 to 103°]", "Tl2": "6 S at 3.22 Å [TlS₆ octahedron, angles 77 to 103°]", "Y": "6 S (4 at 2.75 and 2 at 2.76 Å) [YS₆ octahedron, angles 86 to 94°]", "Bi": "6 S at 2.81 Å [BiS₆ octahedron, angles 86 to 94°]", "S1": "3 Y at 2.76 Å and 3 Tl at 3.22 Å", "S2": "2 Y at 2.75 Å, 1 Bi at 2.81 Å and 3 Tl (1 at 3.17 and 2 at 3.22 Å)"}, "lowest_mixture_of_other_formulas": [{"formula": "TlYS2", "space_group": "R-3m", "share_of_atoms": 0.75, "formation_energy_eV_per_atom": -1.736, "structure_is_from": "the Materials Project"}, {"formula": "TlBiS2", "space_group": "R-3m", "share_of_atoms": 0.25, "formation_energy_eV_per_atom": -0.502, "structure_is_from": "the Materials Project"}], "energy_above_that_mixture_meV_per_atom": 0}, "notes_on_the_results": {"notes": ["Through its 6 S, Tl1 shares edges with 6 Tl and 6 Y, and corners with 6 Bi. Through its 6 S, Tl2 shares edges with 6 Tl, 4 Y and 2 Bi, and corners with 6 Y. Through its 6 S, Y shares edges with 6 Tl, 4 Y and 2 Bi, and corners with 6 Tl. Through its 6 S, Bi shares edges with 6 Tl and 6 Y, and corners with 6 Tl.", "The formation energy is relative to hcp Tl, hcp Y (ferromagnetic in r²SCAN+rVV10, unlike the real metal; the moments lower that metal by about 40 meV per Y atom), rhombohedral Bi and orthorhombic S₈.", "No moments survive from a start with parallel spins.", "Whether the band gap is direct is left open, since the calculated cell is nearly 4 copies of a smaller one, whose bands it folds together."], "on_the_method": {"known_error": "On compounds with a large volume per atom in our tests, it missed measured formation enthalpies by 0.06 eV per atom and volumes by 1.7% on average. Its competing phases and elements may have used any of our builds. Put on one zero, their energies agreed within 0.13 meV per atom in nine of ten, but about one magnetic run in fifty ended in another state."}}, "run_times": {"relaxation_and_ground_state": ["The learned potential PET-MAD, first guess at the structure, which DFT may not use (16 atoms): 17 s on 4 vCPUs (AMD EPYC).", "r²SCAN+rVV10 single point, 2 runs (16 atoms): 10 s (16 k-points) and 28 s (25 k-points, spin-polarised) on 4 vCPUs (Intel Xeon).", "r²SCAN+rVV10 relaxation, 2 runs (16 atoms): 7 s (100 k-points, 2 steps) and 11 s (25 k-points, 6 steps) on 16 vCPUs.", "r²SCAN+rVV10 single point with band energies (16 atoms, 25 k-points, bands at 35 k-points): 6 s on 16 vCPUs (AMD EPYC).", "r²SCAN+rVV10 single point with band energies, 2 runs (16 atoms, 25 k-points): 18 s (bands at 7 k-points) and 20 s (bands at 13 k-points) on 4 vCPUs (Intel Xeon).", "r²SCAN+rVV10+SOC single point with band energies, 2 runs (16 atoms, 16 k-points): 11 s (bands at 9 k-points) and 11 s (with a search for the band edges over many further k-points) on 16 vCPUs (Intel Xeon).", "Together these used 18 vCPU-minutes."]}}